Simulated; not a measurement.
{"formula": "RbTlSiS3", "space_group": "C2/m", "property": "phonon spectrum", "method": {"name": "harmonic phonons by finite displacements in r²SCAN+rVV10", "program": "The DFT code for the forces and phonopy 4.13 for the interpolation, with our own scripts for the force constants and sums", "known_error": "In our tests of r²SCAN on insulators without moments, the highest optical frequency at Γ, without any longitudinal shift, was typically 1.3% from the measured one (91 crystals) and the entropy at 298 K 1.2% (62), with nine in ten within about 6 and 4%, but one soft polar mode was 30% too low."}, "notes": ["The force constants are from frozen waves at 6 distinct wavevectors, on a superlattice that is at least 13 Å across.", "The LO–TO splitting is from Born charges and ε∞ found by perturbation theory with r²SCAN.", "The optical frequencies at Γ are without the shift of the longitudinal modes.", "The sums over the modes are given whether or not the crystal survives to each temperature, and leave out anharmonicity and thermal expansion.", "An instability between the calculated wavevectors could be missed, as could a weak one to a uniform strain.", "The Debye temperature is that of a Debye spectrum with the same mean frequency, and can lie far from the usual one, which rests on the sound waves.", "The dispersion's lines are in the reciprocal axes of the conventional cell, and run from Γ up to the wave that doubles the primitive cell. A point with * is interpolated, which is least sure for the lowest branches, and can make a real mode imaginary. At ζ = 0 the longitudinal modes have their shift for that direction.", "Wavevectors q are in the reciprocal axes of the conventional cell.", "The vibrations are calculated without spin–orbit coupling, which can shift them with such heavy atoms.", "The remaining notes are on the crystal's structure and ground state.", "The gap in r²SCAN+rVV10 is typically 20 to 30% too narrow, by our tests."], "values": {"has_imaginary_modes": false, "highest_frequency_cm-1": 589, "optical_frequencies_at_gamma_cm-1": [30, 40, 41, 43, 51, 54, 60, 60, 69, 70, 71, 72, 105, 108, 125, 131, 134, 155, 187, 187, 208, 228, 230, 242, 279, 373, 378, 402, 490, 509, 549, 568, 574], "highest_longitudinal_frequency_at_gamma_cm-1": 589, "frequencies_at_zone_boundary_cm-1": {"q = (1, 0, 1/2)": [15, 26, 29, 33, 35, 39, 43, 48, 52, 57, 64, 71, 74, 76, 77, 101, 108, 122, 127, 144, 155, 185, 187, 209, 226, 231, 244, 281, 373, 378, 402, 493, 508, 560, 574, 581], "q = (0, 0, 1/2)": [24, 26, 28, 30, 34, 40, 44, 51, 56, 56, 62, 65, 71, 73, 75, 105, 112, 123, 129, 143, 154, 186, 203, 208, 225, 232, 242, 283, 373, 382, 402, 509, 532, 559, 570, 576], "q = (1, 0, 0)": [25, 29, 32, 35, 36, 38, 41, 46, 48, 53, 66, 70, 73, 74, 76, 100, 106, 130, 132, 139, 153, 187, 196, 205, 226, 232, 243, 281, 373, 381, 402, 504, 508, 570, 574, 576], "q = (1/2, 1/2, 1/2)": [29, 35, 36, 38, 41, 51, 51, 59, 61, 66, 73, 80, 83, 87, 98, 99, 108, 129, 138, 141, 162, 189, 201, 205, 227, 235, 242, 276, 374, 378, 397, 493, 520, 550, 564, 572], "q = (1/2, 1/2, 0)": [31, 31, 35, 36, 38, 48, 51, 61, 64, 67, 68, 80, 80, 86, 99, 101, 112, 127, 138, 142, 160, 190, 201, 206, 226, 235, 242, 278, 374, 378, 397, 496, 523, 549, 565, 570]}, "dispersion_cm-1": {"(ζ, 0, 0)": {"ζ = 0": [0, 0, 0, 30, 40, 41, 43, 51, 57, 60, 60, 69, 71, 72, 72, 105, 124, 125, 131, 141, 155, 187, 187, 208, 230, 239, 242, 279, 373, 381, 402, 509, 527, 549, 574, 578], "ζ = 1/2*": [16, 23, 30, 33, 36, 36, 42, 44, 54, 59, 62, 64, 72, 73, 77, 102, 113, 126, 127, 140, 154, 187, 196, 207, 231, 232, 243, 280, 373, 383, 403, 509, 517, 559, 574, 577], "ζ = 1": [25, 29, 32, 35, 36, 38, 41, 46, 48, 53, 66, 70, 73, 74, 76, 100, 106, 130, 132, 139, 153, 187, 196, 205, 226, 232, 243, 281, 373, 381, 402, 504, 508, 570, 574, 576]}, "(0, ζ, 0)": {"ζ = 0": [0, 0, 0, 30, 41, 43, 43, 51, 54, 60, 60, 70, 71, 72, 105, 108, 112, 125, 131, 134, 155, 187, 195, 208, 228, 230, 242, 279, 373, 378, 402, 490, 521, 549, 568, 574], "ζ = 1/2*": [26, 31, 36, 38, 39, 49, 52, 59, 64, 65, 69, 79, 80, 87, 97, 107, 112, 129, 138, 140, 161, 189, 203, 205, 225, 235, 242, 275, 374, 379, 398, 490, 521, 552, 567, 568], "ζ = 1": [25, 29, 32, 35, 36, 38, 41, 46, 48, 53, 66, 70, 73, 74, 76, 100, 106, 130, 132, 139, 153, 187, 196, 205, 226, 232, 243, 281, 373, 381, 402, 504, 508, 570, 574, 576]}, "(0, 0, ζ)": {"ζ = 0": [0, 0, 0, 30, 40, 41, 43, 51, 55, 60, 60, 69, 70, 72, 72, 105, 125, 125, 131, 138, 155, 187, 187, 208, 230, 239, 247, 279, 373, 382, 402, 509, 534, 549, 574, 574], "ζ = 1/4*": [16, 17, 31, 33, 36, 41, 42, 50, 55, 57, 60, 64, 70, 70, 77, 105, 118, 127, 128, 141, 155, 187, 195, 208, 231, 234, 244, 282, 373, 382, 402, 509, 533, 554, 572, 575], "ζ = 1/2": [24, 26, 28, 30, 34, 40, 44, 51, 56, 56, 62, 65, 71, 73, 75, 105, 112, 123, 129, 143, 154, 186, 203, 208, 225, 232, 242, 283, 373, 382, 402, 509, 532, 559, 570, 576]}}, "density_of_states": {"bin_width_cm-1": 40, "percent_of_modes": [13, 25, 9, 10, 6, 9, 5, 1, 0, 7, 1, 0, 5, 3, 6]}, "mean_frequency_cm-1": 195, "mean_frequency_by_element_cm-1": {"Rb": 69, "Tl": 45, "Si": 387, "S": 224}, "debye_temperature_of_the_mean_frequency_K": 374, "widest_gap_cm-1": 90, "branch_groups": [{"branches": 21, "range_cm-1": [0, 162], "kinetic_energy_percent": {"S": 38, "Rb": 28, "Tl": 28}}, {"branches": 3, "range_cm-1": [185, 209], "kinetic_energy_percent": {"S": 87, "Si": 11}}, {"branches": 3, "range_cm-1": [222, 247], "kinetic_energy_percent": {"S": 83, "Si": 16}}, {"branches": 1, "range_cm-1": [275, 283], "kinetic_energy_percent": {"S": 76, "Si": 24}}, {"branches": 2, "range_cm-1": [373, 383], "kinetic_energy_percent": {"S": 70, "Si": 30}}, {"branches": 1, "range_cm-1": [397, 403], "kinetic_energy_percent": {"S": 100}}, {"branches": 5, "range_cm-1": [488, 589], "kinetic_energy_percent": {"Si": 64, "S": 36}}], "zero_point_energy_meV_per_atom": 36.3, "vibrational_free_energy_meV_per_atom": {"50 K": 35, "100 K": 28, "200 K": 3, "298 K": -31, "600 K": -179, "1000 K": -433}, "vibrational_entropy_J_per_K_mol_atoms": {"50 K": 8.2, "100 K": 17.2, "200 K": 29.6, "298 K": 38.2, "600 K": 54.5, "1000 K": 67.0}, "isochoric_heat_capacity_J_per_K_mol_atoms": {"50 K": 10.3, "100 K": 15.5, "200 K": 20.3, "298 K": 22.3, "600 K": 24.2, "1000 K": 24.7}, "isochoric_specific_heat_at_298_K_J_per_g_K": 0.324, "mean_on_site_force_constant_N_per_m": {"Rb": 27, "Tl": 32, "Si": 304, "S": 134}, "rms_displacement_along_one_axis_at_298_K_Å": {"Rb": 0.168, "Tl": 0.17, "Si": 0.125, "S": 0.155}, "rms_displacement_along_one_axis_at_0_K_Å": {"Rb": 0.057, "Tl": 0.047, "Si": 0.052, "S": 0.063}, "rms_displacement_by_axis_at_298_K_Å": {"Rb": {"a": 0.176, "b": 0.168, "c": 0.162}, "Tl": {"a": 0.169, "b": 0.195, "c": 0.16}, "Si": {"a": 0.134, "b": 0.128, "c": 0.124}, "S": {"a": 0.162, "b": 0.162, "c": 0.152}}}, "structure": {"cell": {"a": 12.857, "b": 6.721, "c": 9.374, "beta": 124.86}, "sites": [["Rb", "4i", 0.2045, 0, 0.8216], ["Tl", "4i", 0.3997, 0, 0.6097], ["Si", "4i", 0.1133, 0, 0.1813], ["S", "4g", 0, 0.2399, 0], ["S", "4i", 0.1101, 0, 0.4007], ["S", "4i", 0.2957, 0, 0.237]], "relaxed_in": "r²SCAN+rVV10", "starting_structure": "a calculated one, made by putting other elements into a structure from the Materials Project or the Crystallography Open Database and relaxing it with the learned potential PET-OMat"}, "ground_state": {"method": "r²SCAN+rVV10", "program": "dft", "energy_above_hull_meV_per_atom": 0, "magnetic_order": "none"}, "notes_on_the_results": {"notes": ["The zone's boundary is listed only where a wave doubles the cell. The softest mode there has 63% of its kinetic energy on Tl and 22% on S, and moves the atoms mostly along b."]}, "run_times": {"this_property": ["r²SCAN+rVV10 single point (12 atoms, 4×4×4 k-mesh): 13 s on 4 vCPUs (Intel Xeon).", "r²SCAN+rVV10 single point, 96 runs: from 4 s (12 atoms, 4×4×4 k-mesh) to 38 s (24 atoms, 32 k-points) on 16 vCPUs, summing to 27 min.", "r²SCAN DFPT permittivity and Born charges with their ground state (12 atoms, 36 k-points, further k-points of its own for the field's response): 48 s on 16 vCPUs (Intel Xeon).", "phonopy, phonon spectrum and thermal properties from given force constants (12 atoms): 3 s on 4 vCPUs (AMD EPYC).", "phonopy, phonon density of states from given force constants (12 atoms): 2 s on 4 vCPUs (AMD EPYC).", "phonopy, phonon dispersion from given force constants (12 atoms): 1 s on 4 vCPUs (AMD EPYC).", "Together these used 7.5 vCPU-hours."]}}